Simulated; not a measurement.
{"formula": "Mn3Pt4Cu", "space_group": "Pmmm", "property": "orbital make-up of the electronic states", "method": {"name": "r²SCAN, with Löwdin's projections of the states", "program": "our DFT code", "known_error": "In our tests on 61 crystals, our DFT code and VASP agreed within 0.05 eV on a centre and 1 point on a share nine times in ten, but another choice of orbitals often changes a share by 10 to 60% of itself, and typically moves a centre by 0.1 eV, or by 0.3 for an early metal's d and 0.7 for a metal's p."}, "notes": ["Our DFT code projects the states on free atoms' orbitals, made orthogonal by Löwdin's method, and our own script averages over energy, so counts and shares are approximate.", "A shell's centre is the mean energy of the middle 80% of its filled states, over all its element's atoms, and its marks are the means around their 10% and 90% points. Its count includes its share of the bonds, so a formally empty shell has one too.", "Energies are from the Fermi level, and states are counted down to −12 eV. A shell may have gaps between its marks, so its centre is a mean and needn't be a level. Weight in a distant band can pull a mark far out, and the centre too.", "Densities of states are of both spins, and are converged to about 5%, except beside narrow peaks and in dips. Those at the Fermi level are averaged over about 0.1 eV, so beside a steep edge they take in its tail.", "The rest of the states lies in shells that aren't named, such as most elements' outer s, or in no orbital, as between the atoms. Most metals' empty p shells aren't projected on, so their neighbours' counts and shares take in part of that weight.", "These states are calculated without spin–orbit coupling, which would split Pt 5d.", "The remaining notes are on the crystal's structure and ground state.", "r²SCAN can give a metal moments that are too large, or that the real one lacks, and can choose the wrong order.", "r²SCAN's large moments on Mn made several metals' volumes over 5% too large in our tests."], "values": {"filled_shells": {"Mn 3d": {"electrons_per_atom": 5.5, "centre_eV": -3.16, "lower_mark_eV": -5.3, "upper_mark_eV": -1.2}, "Pt 5d": {"electrons_per_atom": 9.1, "centre_eV": -3.42, "lower_mark_eV": -5.6, "upper_mark_eV": -1.1}, "Cu 3d": {"electrons_per_atom": 9.7, "centre_eV": -2.51, "lower_mark_eV": -4.3, "upper_mark_eV": -1.2}}, "states_at_the_fermi_level_per_eV_per_atom": 0.23, "mean_states_per_eV_per_atom_in_ranges_from_the_fermi_level": {"−1.5 to 0 eV": 0.86, "−0.3 to 0 eV": 0.3, "0 to 0.3 eV": 0.2, "0 to 1.5 eV": 0.28}, "shares_at_the_fermi_level_percent": {"Pt 5d": 44, "Mn 3d": 18, "Cu 3d": 6, "the rest": 33}, "states_at_the_fermi_level_per_eV_per_atom_of_its_element": {"Mn 3d": 0.11, "Pt 5d": 0.2, "Cu 3d": 0.12}}, "structure": {"cell": {"a": 3.662, "b": 3.965, "c": 7.934}, "sites": [["Mn", "1a", 0, 0, 0], ["Mn", "2r", 0, 0.5, 0.2551], ["Pt", "1f", 0.5, 0.5, 0], ["Pt", "1h", 0.5, 0.5, 0.5], ["Pt", "2s", 0.5, 0, 0.2509], ["Cu", "1c", 0, 0, 0.5]], "relaxed_in": "r²SCAN", "starting_structure": "a calculated one from the Alexandria database"}, "ground_state": {"method": "r²SCAN", "program": "our DFT code", "energy_above_hull_meV_per_atom": 0, "magnetic_order": "ferrimagnetic"}, "notes_on_the_results": {"notes": ["Within 1.5 eV of the Fermi level the density of states, per eV and atom and averaged over about 0.1 eV, is highest (1.37) at the lower end of that range. Within 1.5 eV of the Fermi level it is lowest (0.14) at +0.55 eV."]}, "run_times": {"this_property": ["Our DFT code, r²SCAN single point with density of states (8 atoms, 450 k-points, 2,754-point k-mesh for the density of states, spin-polarised): 69 s on 16 vCPUs (AMD EPYC)."]}}